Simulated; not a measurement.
{"step": "C2H6* → 2 CH3*", "face": "W(110)", "about": "Part of a network of reactions for the thermal atomic layer deposition of W on itself. The slab was cut from the crystal at rev-vdW-DF2's lattice (a = 3.172 Å), and is 6.7 Å thick, with its lowest 50% of atoms held. In rev-vdW-DF2's tests of this slab with Cl, CO and an adatom, a finer k-mesh than the energies' moved an energy of adsorption by up to 0.04 eV (2.1%), a wider cell (where the site was the same) by 0.010 eV (0.5%), and more held layers by 0.02 eV (0.8%), where the percentages are of those energies' mean size.", "method": "Plane-wave PAW DFT in our DFT code. rev-vdW-DF2 made the structures and vibrations, from starts that learned potentials proposed, and r²SCAN+rVV10, optB88-vdW and RPBE are single points on those structures. optB88-vdW is close kin to rev-vdW-DF2, so their agreement shows little, and RPBE has no dispersion, so it binds large fragments too weakly. A star marks what is adsorbed. Each fragment is alone in its cell on a clean face, where a film that grows is crowded and rough. Energies are electronic, with no zero-point energy unless they say so. The slab is W64, with its lowest 32 atoms held, in a cell of 1.14 nm² by 27.5 Å, with a dipole correction. Its k-mesh is 3×3 for structures and 3×3 for energies, which are extrapolated from a Gaussian smearing of 0.2 eV. Each energy had a search for lower electronic states. rev-vdW-DF2's also tested for a magnet, and the other methods have spin only where it found one. Wavenumbers are with the slab held still, so by the reduced mass the stretch of a bond to one of its atoms is too low, by up to about half where that atom is much the lighter. Reactants and products are each at their lowest found, and apart, from runs that aren't among those timed here. Free molecules and solids were relaxed in rev-vdW-DF2 too, in cells and meshes of their own, and each method has one cutoff for them and the slab. Atoms count as bonded within 1.22 times the sum of their covalent radii plus 0.1 Å, and hollows of different stacking aren't told apart.", "search": "The learned potential PET-MAD began 36 scans and 80 guesses with the bonds half made, and refined the lowest, which it also tried at 24 other places. Another learned potential climbed from 32 copies of the lowest tops. DFT tried 2 of the lowest paths, and a lower one may exist. Moves between sites and conformers are taken to be faster than the step. One calculator jumped between all these structures, which is the likely cause of any warning on its trajectory's energy.", "known_errors": ["Against 15 barriers of small molecules on Ru, Rh, Ir and NiAl, derived from measurements (three are those of functionals that match molecular beams, one of them RPBE), the mean absolute error was 0.41 eV (46% of the mean size) in rev-vdW-DF2, 0.50 (55%) in r²SCAN+rVV10, 0.35 (39%) in optB88-vdW and 0.16 (18%) in RPBE. On average rev-vdW-DF2 put the 7 from the gas 0.56 eV (77%) too low, the 5 splittings on the surface 0.29 eV (31%) too low and the 3 recombinations 0.28 eV (22%) too high. In rev-vdW-DF2, 29 differences between them of over 0.2 eV (0.87 on average) were 58% off, and 86% had the right sign. So rev-vdW-DF2 missed our pass mark (0.2 eV and 25%, with differences under 50% off and 85% right in sign). RPBE met it. Trends between faces are barely tested. No measured case had a halogen, a precursor or a large ligand, or was on Mo or a silicide.", "A random 162 steps were searched again on PET-MAD alone, about three times as hard and from another seed. In rev-vdW-DF2 its top was over 0.1 eV lower (about 14% of a typical barrier) in 24, and that much higher in 11. Only 10 of the lower ones were converged saddles that lead to the products, and those were at most 0.5 eV lower.", "As a test of the program alone, VASP made r²SCAN+rVV10 single points on the same structures for 1099 steps of smaller fragments without spin. Its barriers differed from our DFT code's by a mean 0.004 eV (0.6% of their mean size), and by at most 0.03."], "outcome": "On the lowest proposed path DFT couldn't converge this step's saddle, so the barrier is only an estimate, which may be too high or too low. The top is no stationary point: DFT relaxed it with its reacting coordinates held where PET-MAD's path was highest, and with springs on any other bond within the adsorbate that was about to part. Its distances from the slab were held too, as a first relaxation slid away from that point or was otherwise unsound. ", "reaction_energy_eV": {"rev-vdW-DF2": -0.98, "r²SCAN+rVV10": -1.31, "optB88-vdW": -0.75, "RPBE": -0.48, "range": "0.83 eV, 94% of their mean size (0.56 eV without RPBE)", "signs": "agree"}, "in_rev-vdW-DF2": {"apart": {"C2H6*": "no bond to the slab", "CH3*": "C to 3 W"}, "at_the_top": {"bonds_to_the_slab_Å": {"C5–W(s)": [2.29, 2.39, 2.45], "H8–W(s)": [2.05]}, "own_bonds_Å": {"C1–H2": 1.09, "C1–H3": 1.09, "C1–H4": 1.09, "C5–H6": 1.33, "C5–H7": 1.14, "C5–H8": 1.15}, "bader_charge_e": -0.62, "bader_charges_e": {"C1": -0.13, "H2": 0.02, "H3": 0.02, "H4": 0.01, "C5": -0.67, "H6": 0.15, "H7": -0.0, "H8": -0.03}, "work_function_eV": {"clean": 5.02, "with_it": 4.75}, "d_band_centre_of_the_bonded_atoms_when_clean_eV": 0.0, "largest_move_of_a_slab_atom_Å": 0.06, "wavenumbers_cm-1": "1032i 54i 10i 35 162 265 302 376 435 541 568 942 966 1109 1251 1316 1387 1394 1500 2377 2558 2975 3104 3109"}}, "notes": ["In RPBE the reactant lies above the free molecule at this structure, so that method's rates here mean little.", "No barrier was sought between the gas and its adsorbed state."], "run_times": ["a search for a fragment's poses with the learned potential PET-MAD, 2 runs (72 atoms): 142 to 153 s each on 16 vCPUs (Intel Xeon).", "a search for a step's saddles with the learned potential PET-MAD (72 atoms): 2,235 s on 16 vCPUs (Intel Xeon).", "rev-vdW-DF2 search for a saddle and its ends in our DFT code, with the learned potential PET-MAD choosing the steps (72 atoms): 8,437 s on 16 vCPUs (AMD EPYC).", "rev-vdW-DF2 relaxation of a slab in our DFT code (64 atoms): 78 s on 16 vCPUs (Intel Xeon).", "rev-vdW-DF2 single point on a slab in our DFT code, with a search for lower electronic states, 3 runs (64 to 72 atoms): 57 to 404 s each on 16 vCPUs (AMD EPYC, Intel Xeon).", "r²SCAN+rVV10 single point on a slab in our DFT code, with a search for lower electronic states, 2 runs (64 to 72 atoms): 232 to 349 s each on 16 vCPUs (Intel Xeon).", "optB88-vdW single point on a slab in our DFT code, with a search for lower electronic states, 2 runs (64 to 72 atoms): 48 to 58 s each on 16 vCPUs (AMD EPYC).", "RPBE single point on a slab in our DFT code, with a search for lower electronic states, 2 runs (64 to 72 atoms): 58 to 66 s each on 16 vCPUs (AMD EPYC, Intel Xeon).", "searches for saddles and their ends with a learned potential, and not DFT (72 atoms): 21 s on one shared H100.", "rev-vdW-DF2 relaxation of a held top in our DFT code, with the learned potential PET-MAD choosing the steps (72 atoms): 397 s on 16 vCPUs (Intel Xeon).", "rev-vdW-DF2 force constants of an adsorbate by finite differences in our DFT code, 2 runs (72 atoms): 991 to 2,214 s each on 16 vCPUs (AMD EPYC, Intel Xeon)."]}